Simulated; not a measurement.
{"series": "Si(CH3)(OCH(CH2N(CH3)2)(CH3))* → SiOCH(CH2N(CH3)2)(CH3)* + CH3*, on the clean faces of conductors", "what_changes": "the face", "about": "These values are gathered from the members' own records, and the series may have further members that aren't given here. A pair of members is compared in the methods that have both. The methods disagree on it if two put it in opposite orders, each by more than any stated margin, and it's otherwise too close to tell if one is within that margin. Signs are counted likewise. A percentage is null where the mean size is within the margin. Agreement between methods doesn't show that they're right.", "quantities": [{"quantity": "the reaction's energy, in eV", "methods_and_checks": ["Plane-wave PAW DFT. rev-vdW-DF2 made the structures and vibrations, from starts that learned potentials proposed, and r²SCAN+rVV10, optB88-vdW and RPBE are single points on those structures. optB88-vdW is close kin to rev-vdW-DF2, so their agreement shows little, and RPBE has no dispersion, so it binds large fragments too weakly. A star marks what is adsorbed. Each fragment is alone in its cell on a clean face, where a film that grows is crowded and rough. Energies are electronic, with no zero-point energy unless they say so. Against 9 binding energies of H, O and small molecules on Ru, Rh and Ir, derived from measurements, the mean absolute error was 0.33 eV (29% of the mean size) in rev-vdW-DF2, 0.49 (43%) in r²SCAN+rVV10, 0.33 (29%) in optB88-vdW and 0.29 (25%) in RPBE. In rev-vdW-DF2, all of them were too strong. RPBE's error is mostly that of NH₃ and two alkanes, which it binds too weakly or not at all. In rev-vdW-DF2, 7 differences between them of over 0.2 eV (0.61 on average) were 25% off, and 100% had the right sign. So rev-vdW-DF2 missed our pass mark (0.2 eV and 25%, with differences under 50% off and 85% right in sign). Trends between faces are barely tested. No measured case had a halogen, a precursor or a large ligand, or was on Mo or a compound."], "members": [{"member": "Cu(111)", "rev-vdW-DF2": 1.07, "r²SCAN+rVV10": 0.94, "optB88-vdW": 1.17, "RPBE": 1.07}, {"member": "Ni(111)", "rev-vdW-DF2": 0.28, "r²SCAN+rVV10": 0.25, "optB88-vdW": 0.41, "RPBE": 0.37}], "agreement": {"margin": 0.05, "all methods but RPBE": {"on_each_member's_sign": {"agree": 2, "disagree": 0}, "on_each_pair's_order": {"agree": 1, "disagree": 0}}, "all methods": {"on_each_member's_sign": {"agree": 2, "disagree": 0}, "on_each_pair's_order": {"agree": 1, "disagree": 0}}, "r²SCAN+rVV10 against rev-vdW-DF2": {"on_each_member's_sign": {"agree": 2, "disagree": 0}, "on_each_pair's_order": {"agree": 1, "disagree": 0}, "mean_difference": -0.08, "mean_absolute_difference_as_percent_of_the_mean_size": 11.9, "mean_absolute_difference_in_changes_between_members_as_percent_of_their_mean_size": 12.7}, "optB88-vdW against rev-vdW-DF2": {"on_each_member's_sign": {"agree": 2, "disagree": 0}, "on_each_pair's_order": {"agree": 1, "disagree": 0}, "mean_difference": 0.115, "mean_absolute_difference_as_percent_of_the_mean_size": 17.0, "mean_absolute_difference_in_changes_between_members_as_percent_of_their_mean_size": 3.8}, "RPBE against rev-vdW-DF2": {"on_each_member's_sign": {"agree": 2, "disagree": 0}, "on_each_pair's_order": {"agree": 1, "disagree": 0}, "mean_difference": 0.045, "mean_absolute_difference_as_percent_of_the_mean_size": 6.7, "mean_absolute_difference_in_changes_between_members_as_percent_of_their_mean_size": 11.4}}}, {"quantity": "the barrier, as the rise from the reactants to the highest of them, the top and the products, in eV", "methods_and_checks": ["Plane-wave PAW DFT. rev-vdW-DF2 made the structures and vibrations, from starts that learned potentials proposed, and r²SCAN+rVV10, optB88-vdW and RPBE are single points on those structures. optB88-vdW is close kin to rev-vdW-DF2, so their agreement shows little, and RPBE has no dispersion, so it binds large fragments too weakly. A star marks what is adsorbed. Each fragment is alone in its cell on a clean face, where a film that grows is crowded and rough. Energies are electronic, with no zero-point energy unless they say so. Against 15 barriers of small molecules on Ru, Rh, Ir and NiAl, derived from measurements (three are those of functionals that match molecular beams, one of them RPBE), the mean absolute error was 0.41 eV (46% of the mean size) in rev-vdW-DF2, 0.50 (55%) in r²SCAN+rVV10, 0.35 (39%) in optB88-vdW and 0.16 (18%) in RPBE. On average rev-vdW-DF2 put the 7 from the gas 0.56 eV (77%) too low, the 5 splittings on the surface 0.29 eV (31%) too low and the 3 recombinations 0.28 eV (22%) too high. In rev-vdW-DF2, 29 differences between them of over 0.2 eV (0.87 on average) were 58% off, and 86% had the right sign. So rev-vdW-DF2 missed our pass mark (0.2 eV and 25%, with differences under 50% off and 85% right in sign). RPBE met it. Trends between faces are barely tested. No measured case had a halogen, a precursor or a large ligand, or was on Mo or a silicide."], "members": [{"member": "Cu(111)", "rev-vdW-DF2": 1.44, "r²SCAN+rVV10": 1.46, "optB88-vdW": 1.47, "RPBE": 1.41}, {"member": "Ni(111)", "rev-vdW-DF2": 1.0, "r²SCAN+rVV10": 1.06, "optB88-vdW": 1.04, "RPBE": 1.06}], "agreement": {"margin": 0.05, "all methods but RPBE": {"on_each_member's_sign": {"agree": 2, "disagree": 0}, "on_each_pair's_order": {"agree": 1, "disagree": 0}}, "all methods": {"on_each_member's_sign": {"agree": 2, "disagree": 0}, "on_each_pair's_order": {"agree": 1, "disagree": 0}}, "r²SCAN+rVV10 against rev-vdW-DF2": {"on_each_member's_sign": {"agree": 2, "disagree": 0}, "on_each_pair's_order": {"agree": 1, "disagree": 0}, "mean_difference": 0.04, "mean_absolute_difference_as_percent_of_the_mean_size": 3.3, "mean_absolute_difference_in_changes_between_members_as_percent_of_their_mean_size": 9.1}, "optB88-vdW against rev-vdW-DF2": {"on_each_member's_sign": {"agree": 2, "disagree": 0}, "on_each_pair's_order": {"agree": 1, "disagree": 0}, "mean_difference": 0.035, "mean_absolute_difference_as_percent_of_the_mean_size": 2.9, "mean_absolute_difference_in_changes_between_members_as_percent_of_their_mean_size": 2.3}, "RPBE against rev-vdW-DF2": {"on_each_member's_sign": {"agree": 2, "disagree": 0}, "on_each_pair's_order": {"agree": 1, "disagree": 0}, "mean_difference": 0.015, "mean_absolute_difference_as_percent_of_the_mean_size": 3.7, "mean_absolute_difference_in_changes_between_members_as_percent_of_their_mean_size": 20.5}}}]}